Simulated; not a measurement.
{"formula": "LaYS2F2", "space_group": "P4mm", "property": "spontaneous polarisation and its reversal", "method": {"name": "r²SCAN, with a search for a non-polar structure from which the Berry phase could be followed, at 0 K", "program": "The DFT code, with our own scripts for that search", "known_error": "The error of these figures isn't known, since our tests against measurement counted no such run."}, "notes": ["Of three far references that were found, DFT was given only the two that a learned potential, PET-OMat, chose after relaxing each itself. No value here is the potential's.", "References were sought only in the crystal's primitive cell. An antipolar order that needs a larger cell wasn't tried, and could lie far lower, even below the crystal.", "The search can miss a real ferroelectric, as in our tests it did NaNO₂, which reverses by turning its groups.", "The remaining notes are on the crystal's structure and ground state.", "The gap in r²SCAN is typically 20 to 30% too narrow, by our tests."], "caution": "Some of these results are doubtful; see the notes after them.", "values": {"spontaneous_polarisation_μC_per_cm2": null, "switching_barrier_upper_bound_meV_per_atom": null, "polar_well_depth_upper_bound_meV_per_atom": null, "ideal_switching_field_upper_bound_MV_per_cm": null}, "structure": {"cell": {"a": 3.919, "c": 6.918}, "sites": [["La", "1a", 0, 0, 0], ["Y", "1b", 0.5, 0.5, 0.4581], ["S", "1a", 0, 0, 0.5713], ["S", "1b", 0.5, 0.5, 0.8659], ["F", "2c", 0.5, 0, 0.2359]], "relaxed_in": "r²SCAN", "starting_structure": "a calculated one from the Open Quantum Materials Database"}, "ground_state": {"method": "r²SCAN", "program": "dft", "energy_above_hull_meV_per_atom": 32, "magnetic_order": "none"}, "notes_on_the_results": {"notes": ["This run failed a check, so its figures are only in these notes, as calculated, and aren't given as values. The non-polar structure that was found is so distant that, without a firm path to it, it says little of the polar well.", "No polarisation or barrier is given. The reference is a non-polar structure halfway to the reversed crystal, but it has no gap, or one under 0.15 eV, in r²SCAN (whose gaps are usually too narrow). Each atom is taken straight to a nearby place of its kind in the reversed copy, so routes on which a group turns far, and most on which layers slide, aren't tried.", "Relaxed with its symmetry held, the reference has space group P4/mmm, and came out 949 meV per atom above the crystal.", "With its own axes and origin, it has a = 5.193 Å and c = 5.157 Å, with La at 1a (0, 0, 0), Y at 1c (0.5, 0.5, 0), S at 1b (0, 0, 0.5), S at 1d (0.5, 0.5, 0.5) and F at 2f (0, 0.5, 0).", "Another reference, in space group P4/mmm, lies 968 meV per atom above the crystal. It gives no polarisation, since it has no gap, or one under 0.15 eV, in r²SCAN (whose gaps are usually too narrow).", "The reference lies so high that it says little of how firmly the crystal is polar, and no depth is given for the polar well.", "The search found only far references, which take a large shear, or a shift of over 1.2 Å for some atom or 0.56 Å as a root mean square. A real crystal may well not switch by so long a route."]}, "run_times": {"this_property": ["The learned potential PET-OMat, screening of polarisation-switching paths (6 atoms, 3 paths): 10 s on 4 vCPUs (AMD EPYC).", "r²SCAN relaxation, 4 runs (6 atoms): from 8 s (288 k-points, 3 steps) to 19 s (96 k-points, 13 steps) on 4 vCPUs (Intel Xeon), summing to 46 s.", "r²SCAN single point, 2 runs (6 atoms): 7 s (686 k-points) and 8 s (600 k-points) on 4 vCPUs (Intel Xeon).", "Together these used 4.7 vCPU-minutes."]}}